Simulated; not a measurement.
{"step": "TaHCp2(NH)* + H* → TaCp2(NH)* + H2*", "abbreviations": {"Cp": "cyclopentadienyl, C5H5"}, "face": "ε-TaN(10-11)", "about": "Part of a network of reactions for the thermal atomic layer deposition of TaN on itself. The slab was cut from the crystal at rev-vdW-DF2's lattice (a = 5.210, c = 2.913 Å), and is 9.2 Å thick, with its lowest 58% of atoms held and N outermost. In rev-vdW-DF2 it had the lowest surface energy of 12 endings with the film's own formula, of 4 low-index faces that aren't polar, each in its smallest cell. In rev-vdW-DF2's tests of this slab with Cl, CO and an adatom, a finer k-mesh than the energies' moved an energy of adsorption by up to 0.02 eV (0.7%), a wider cell (where the site was the same) by 0.006 eV (0.3%), and more held layers by 0.03 eV (1.1%), where the percentages are of those energies' mean size. Vibrations are taken on a rigid slab, so by the reduced mass the stretch of a bond to one of its N, other than H's, can be a quarter or more too low. The film is taken to be this form of the crystal, though it may grow in another, or be amorphous.", "method": "Plane-wave PAW DFT in our DFT code. rev-vdW-DF2 made the structures and vibrations, from starts that learned potentials proposed, and r²SCAN+rVV10, optB88-vdW and RPBE are single points on those structures. optB88-vdW is close kin to rev-vdW-DF2, so their agreement shows little, and RPBE has no dispersion, so it binds large fragments too weakly. A star marks what is adsorbed. Each fragment is alone in its cell on a clean face, where a film that grows is crowded and rough. Energies are electronic, with no zero-point energy unless they say so. The slab is Ta84N84, with its lowest 98 atoms held, in a cell of 1.96 nm² by 27.5 Å, with a dipole correction. Its k-mesh is 2×2 shifted for structures and 2×2 shifted for energies, which are extrapolated from a Gaussian smearing of 0.2 eV. Each energy had a search for lower electronic states. rev-vdW-DF2's also tested for a magnet, and the other methods have spin only where it found one. Wavenumbers are with the slab held still, so by the reduced mass the stretch of a bond to one of its atoms is too low, by up to about half where that atom is much the lighter. Reactants and products are each at their lowest found, and apart, from runs that aren't among those timed here. For a metal complex that any cycle doses, a whole silane, H2, O2, O3 and N2O, that is only among the forms in which it lands from the gas. Atoms count as bonded within 1.22 times the sum of their covalent radii plus 0.1 Å, and hollows of different stacking aren't told apart.", "search": "The learned potential PET-MAD began 36 scans and 80 guesses with the bonds half made, and refined the lowest. Another learned potential climbed from 32 copies of the lowest tops. A second search began from a low pose of TaHCp2(NH)* that DFT had relaxed. DFT tried 3 of the lowest paths, and a lower one may exist. Moves between sites and conformers are taken to be faster than the step. One calculator jumped between all these structures, which is the likely cause of any warning on its trajectory's energy.", "known_errors": ["Against 15 barriers of small molecules on Ru, Rh, Ir and NiAl, derived from measurements (three are those of functionals that match molecular beams, one of them RPBE), the mean absolute error was 0.41 eV (46% of the mean size) in rev-vdW-DF2, 0.50 (55%) in r²SCAN+rVV10, 0.35 (39%) in optB88-vdW and 0.16 (18%) in RPBE. On average rev-vdW-DF2 put the 7 from the gas 0.56 eV (77%) too low, the 5 splittings on the surface 0.29 eV (31%) too low and the 3 recombinations 0.28 eV (22%) too high. In rev-vdW-DF2, 29 differences between them of over 0.2 eV (0.87 on average) were 58% off, and 86% had the right sign. So rev-vdW-DF2 missed our pass mark (0.2 eV and 25%, with differences under 50% off and 85% right in sign). RPBE met it. Trends between faces are barely tested. No measured case had a halogen, a precursor or a large ligand, or was on Mo or a silicide.", "In all 26 whole reactions that were checked against tabulated enthalpies (of metal halides, carbonyls and RuO₄), all four methods put the way from the gaseous precursor to the film too far uphill, by a mean 1.6 to 1.9 eV a molecule (47% to 57% of the mean size). Their spread doesn't show this error, and how it's shared among the steps is unknown.", "A random 162 steps were searched again on PET-MAD alone, about three times as hard and from another seed. In rev-vdW-DF2 its top was over 0.1 eV lower (about 14% of a typical barrier) in 24, and that much higher in 11. Only 10 of the lower ones were converged saddles that lead to the products, and those were at most 0.5 eV lower.", "As a test of the program alone, VASP made r²SCAN+rVV10 single points on the same structures for 1099 steps of smaller fragments without spin. Its barriers differed from our DFT code's by a mean 0.004 eV (0.6% of their mean size), and by at most 0.03."], "outcome": "On the lowest proposed path DFT couldn't converge this step's saddle, so the barrier is only an estimate, which may be too high or too low. The top is no stationary point: DFT relaxed it with its reacting coordinates held where PET-MAD's path was highest, and with springs on any other bond within the adsorbate that was about to part. ", "in_rev-vdW-DF2": {"apart": {"TaHCp2(NH)*": "Ta to 2 N and 4 Ta; C to 2 Ta (×2); C to 1 Ta (×2); C to 1 N and 2 Ta; H to 2 Ta; N to 2 Ta", "H*": "H to 2 Ta", "TaCp2(NH)*": "Ta to 2 N and 4 Ta; C to 2 Ta (×2); C to 1 N and 2 Ta; C to 1 Ta (×2); N to 2 Ta"}, "at_the_top": {"bonds_to_the_slab_Å": {"Ta1–N(s)": [2.02], "Ta1–Ta(s)": [3.01, 3.01], "C2–Ta(s)": [2.33], "C4–Ta(s)": [2.29], "C10–Ta(s)": [2.41], "H22–Ta(s)": [2.03], "N23–Ta(s)": [2.16, 2.26], "H25–Ta(s)": [2.0]}, "own_bonds_Å": {"C2–C4": 1.52, "Ta1–C6": 2.35, "C4–C6": 1.56, "C6–C8": 1.49, "C2–C10": 1.47, "C8–C10": 1.38, "Ta1–C12": 2.43, "Ta1–C14": 2.41, "C12–C14": 1.43, "Ta1–C16": 2.44, "C14–C16": 1.43, "Ta1–C18": 2.5, "C16–C18": 1.42, "Ta1–C20": 2.47, "C12–C20": 1.43, "C18–C20": 1.42, "Ta1–N23": 2.02}, "bader_charge_e": -1.16, "bader_charges_e": {"Ta1": 1.76, "C2": -0.35, "C4": -0.35, "C6": -0.28, "C8": -0.07, "C10": -0.18, "C12": -0.16, "C14": -0.18, "C16": -0.15, "C18": -0.13, "C20": -0.15, "N23": -1.44}, "work_function_eV": {"clean": 4.27, "with_it": 3.72}, "d_band_centre_of_the_bonded_atoms_when_clean_eV": 0.88, "largest_move_of_a_slab_atom_Å": 0.16, "wavenumbers_cm-1": "1051i 327i 43 54 65 88 116 135 146 158 182 248 259 288 296 299 317 359 409 422 480 538 587 594 652 702 709 742 775 777 788 794 796 803 825 832 855 868 878 883 892 915 923 961 982 997 1006 1018 1020 1053 1056 1083 1100 1113 1161 1207 1247 1324 1348 1359 1417 1425 1444 2805 2822 3017 3057 3114 3125 3130 3132 3135 3149 3160 3574", "structure_Å": "Ta1 0.00 0.00 1.63; C2 3.88 2.60 1.28; H3 4.94 2.67 1.56; C4 3.15 1.27 1.19; H5 3.82 0.42 1.46; C6 1.88 1.32 2.10; H7 2.14 0.93 3.11; C8 1.76 2.79 2.29; H9 0.92 3.28 2.80; C10 2.91 3.48 1.96; H11 3.10 4.52 2.21; C12 -0.65 -1.92 2.98; H13 -0.59 -2.94 2.61; C14 0.36 -1.20 3.69; H15 1.37 -1.56 3.89; C16 -0.17 0.07 4.06; H17 0.35 0.84 4.62; C18 -1.51 0.13 3.61; H19 -2.19 0.97 3.72; C20 -1.80 -1.08 2.93; H21 -2.74 -1.33 2.44; H22 1.01 -3.37 0.95; N23 -1.32 1.19 0.68; H24 -1.11 2.10 1.15; H25 1.71 -3.06 0.82; Ta(s) -0.24 0.78 -1.26; Ta(s) 0.65 -2.01 -0.51; N(s) 1.20 -0.10 0.01; Ta(s) 2.64 3.57 -0.44; Ta(s) 3.00 0.23 -0.85; Ta(s) -3.02 1.77 -0.52"}}, "notes": ["H2* has no energy, as it relaxed to 2 H*.", "Whatever has over nine atoms other than H is in a wider cell than the rest. Each energy is taken against its own cell's clean slab."], "run_times": ["a search for a fragment's poses with the learned potential PET-MAD (192 atoms): 2,172 s on 16 vCPUs (Intel Xeon).", "a search for a step's saddles with the learned potential PET-MAD, 2 runs (193 atoms): 9,135 to 10,497 s each on 16 vCPUs (AMD EPYC, Intel Xeon).", "rev-vdW-DF2 search for a saddle and its ends in our DFT code, with the learned potential PET-MAD choosing the steps, 3 runs (193 atoms): 5,649 to 11,533 s each on 16 vCPUs (AMD EPYC, Intel Xeon).", "rev-vdW-DF2 relaxation of a slab in our DFT code (168 atoms): 202 s on 16 vCPUs (Intel Xeon).", "a run of our DFT code that needed more memory, 2 runs (168 to 193 atoms): 312 to 1,431 s each on 16 vCPUs (AMD EPYC, Intel Xeon).", "rev-vdW-DF2 single point on a slab in our DFT code, with a search for lower electronic states, 2 runs (168 to 193 atoms): 663 to 890 s each on 32 vCPUs (AMD EPYC).", "r²SCAN+rVV10 single point on a slab in our DFT code, with a search for lower electronic states, 2 runs (168 to 193 atoms): 842 to 1,000 s each on 16 vCPUs (Intel Xeon).", "optB88-vdW single point on a slab in our DFT code, with a search for lower electronic states, 2 runs (168 to 193 atoms): 478 to 496 s each on 16 vCPUs (Intel Xeon).", "RPBE single point on a slab in our DFT code, with a search for lower electronic states, 2 runs (168 to 193 atoms): 431 to 436 s each on 16 vCPUs (Intel Xeon).", "rev-vdW-DF2 single point on a slab in our DFT code, with a search for lower electronic states (168 atoms): 192 s on 16 vCPUs (AMD EPYC).", "searches for saddles and their ends with a learned potential, and not DFT (193 atoms): 37 s on one shared H100.", "rev-vdW-DF2 force constants of an adsorbate by finite differences in our DFT code, 5 runs (193 atoms): 3,373 to 8,451 s each on 16 vCPUs (AMD EPYC, Intel Xeon)."]}